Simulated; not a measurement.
{"property": "migration barrier of a dopant or an impurity", "host": "TiN", "host_structure": "rock-salt", "guest": "F", "defect": "interstitial F", "definition": "The highest point of the lowest path that was found on which the guest can travel without end in at least one direction, counted from the defect's lowest form (a form is a relaxed local minimum). As for diffusion in equilibrium, the path needn't pass through that form, though a guest that starts there has to get out of it first. The guest may take a host atom's site while that atom stays beside it (within 3.3 Å for the lowest form, unless the path has a lower one, and about 4.7 Å on the way). It leaves out the energy to form the defect, and any trapping at others.", "method": "Plane-wave PAW DFT in our DFT code, on the host's r²SCAN lattice, with the supercell fixed and all atoms free. Forms were relaxed from many starts and joined by climbing-image elastic bands, in r²SCAN at 420 eV, in 128 sites with 2×2×2 k-points. In all it took 26 relaxations and 23 bands in r²SCAN. r²SCAN's barrier is from single points on the deciding structures, at 520 eV with 4×4×4 k-points. It has no spin polarisation. There is no zero-point, thermal, spin–orbit or added dispersion term.", "known_errors": "r²SCAN missed 13 measured barriers of H, C, N and O in elemental metals by 0.18 eV on average (at worst 0.60 too high). No compound was checked. The search can miss a lower form or path. A second one, with other random starts and twice the effort, moved 3 of 97 barriers by over 0.1 eV. VASP, on the same structures, came within 0.02 eV of 18 r²SCAN barriers of closed-shell defects in hosts with a gap, on average, and 0.11 at worst.", "migration_barrier_eV": {"r2SCAN": 1.16}, "r2SCAN_barrier_is_for_travel": "in all three dimensions", "directions": {"about": "These are r²SCAN's as relaxed, and those by extent count from form A. Directions and planes are in the conventional cell, and stand for their equivalents, which together may span more dimensions than one path does. All but the lowest had a lighter search, and so are upper bounds.", "r2SCAN_barriers_by_extent_of_travel_eV": {"in all three dimensions": 1.12}}, "path": {"about": "Structures and energies here are r²SCAN's as relaxed, before the final single points, and energies count from form A. A letter stands for all of a form's copies by symmetry, and a hop may be taken either way. Up to five of the lowest forms are listed, with those on the path. Other atoms than those named may lie well off their sites.", "forms": {"A": {"r2SCAN_energy_eV": 0.0, "is": "F between the sites. Nearest to the guest are 4 Ti at 1.97 to 1.98 Å and 4 N at 2.12 Å."}, "B": {"r2SCAN_energy_eV": 0.26, "is": "F 0.7 Å from a site of N, with a displaced N atom 2.1 Å from it. Nearest to the guest are 3 Ti at 2.01 Å, 1 N at 2.14 Å and 3 N at 2.49 Å."}, "C": {"r2SCAN_energy_eV": 0.97, "is": "F 0.3 Å from a site of N, with a displaced N atom 2.3 Å from it. Nearest to the guest are 4 Ti at 2.13 to 2.31 Å, 1 N at 2.31 Å and 2 Ti at 2.57 to 2.58 Å."}, "D": {"r2SCAN_energy_eV": 1.81, "is": "F on a site of N, with a displaced N atom 3.0 Å from it. Nearest to the guest are 6 Ti at 2.29 to 2.40 Å."}, "E": {"r2SCAN_energy_eV": 8.43, "is": "F between the sites, with a displaced Ti atom 2.0 Å from it. Nearest to the guest are 4 Ti at 1.99 to 2.17 Å and 4 N at 2.19 to 2.39 Å."}}, "hops": [{"hop": 1, "between": ["A", "A"], "largest_moves": "F by 2.1 Å", "r2SCAN_energies_along_it_eV": [0.0, 0.19, 0.72, 1.12, 0.91, 0.45, 0.12, 0.0], "is_the_highest": true}], "a_sequence_of_hops_that_repeats": [1], "at_the_highest_saddle": "Nearest to the guest are 2 Ti at 1.87 Å and 2 N at 1.94 to 2.13 Å."}, "r2SCAN_as_relaxed_by_sites_in_the_supercell_eV": {"128": 1.12}, "structures": {"about": "The cells are the host's r²SCAN ones. The atoms are those within 4.5 Å of the guest, in Å from it, as r²SCAN relaxed them. The saddle needn't lie beside the lowest form.", "space_group": "Fm-3m (225)", "conventional_cell_ang": [[4.233, 0.0, 0.0], [0.0, 4.233, 0.0], [0.0, 0.0, 4.233]], "supercell_ang": [[0.0, 8.465, 8.465], [8.465, 0.0, 8.465], [8.465, 8.465, 0.0]], "lowest_form": ["F 0.00 0.00 0.00", "Ti -1.14 1.15 -1.13", "Ti 1.15 -1.14 -1.13", "Ti -1.13 -1.14 1.15", "Ti 1.14 1.14 1.14", "N -1.22 -1.22 -1.22", "N -1.21 1.23 1.23", "N 1.23 1.23 -1.21", "N 1.23 -1.21 1.23", "N -1.05 1.07 -3.17", "N -3.17 1.06 -1.05", "N 1.07 -1.06 -3.17", "N -3.17 -1.06 1.07", "N 1.07 -3.17 -1.05", "N -1.05 -3.17 1.07", "N -1.05 3.18 -1.05", "N 3.18 -1.06 -1.05", "N -1.05 -1.06 3.18", "N 1.07 3.18 1.07", "N 3.18 1.06 1.07", "N 1.07 1.06 3.18", "Ti -1.06 -1.07 -3.19", "Ti -3.19 -1.07 -1.06", "Ti -1.07 -3.20 -1.07", "Ti 1.08 1.08 -3.19", "Ti -3.19 1.08 1.08", "Ti 1.08 -3.20 1.08", "Ti 1.08 3.21 -1.07", "Ti -1.07 3.21 1.08", "Ti 3.21 1.08 -1.07", "Ti 3.21 -1.07 1.08", "Ti -1.07 1.08 3.21", "Ti 1.08 -1.07 3.21"], "highest_saddle": ["F 0.00 0.00 0.00", "Ti 0.01 1.60 -0.96", "Ti 0.01 -0.96 1.60", "N 0.00 -1.37 -1.37", "N 0.02 1.50 1.50", "Ti -2.05 -0.87 -0.87", "Ti 2.07 -0.87 -0.87", "N -2.07 1.31 -0.82", "N -2.07 -0.82 1.31", "N 2.09 -0.82 1.31", "N 2.09 1.31 -0.82", "Ti -2.09 1.32 1.32", "Ti 2.10 1.32 1.32", "Ti 0.01 -3.09 -0.80", "Ti 0.01 -0.80 -3.09", "N 0.01 -2.97 1.32", "N 0.01 1.32 -2.97", "N 0.01 -0.83 3.51", "N 0.01 3.51 -0.83", "Ti 0.00 3.47 1.35", "Ti 0.00 1.35 3.47", "N -2.11 -0.83 -2.98", "N -2.11 -2.98 -0.83", "N 2.13 -0.83 -2.98", "N 2.13 -2.98 -0.83", "Ti -2.10 -2.94 1.29", "Ti -2.10 1.29 -2.94", "Ti 2.12 -2.94 1.29", "Ti 2.12 1.29 -2.94", "Ti -2.14 3.44 -0.83", "Ti -2.14 -0.83 3.44", "Ti 2.15 -0.83 3.44", "Ti 2.15 3.44 -0.83", "N -2.11 1.29 3.43", "N -2.11 3.43 1.29", "N 2.13 1.29 3.43", "N 2.13 3.43 1.29", "N -4.17 -0.83 -0.83", "N 0.01 -3.06 -3.06", "N 4.18 -0.83 -0.83", "Ti -4.18 1.29 -0.82", "Ti -4.18 -0.82 1.29", "Ti 4.20 -0.82 1.29", "Ti 4.20 1.29 -0.82"]}, "warnings_in_any_run_including_those_set_aside": {"cutoff_below_recommended": "The cutoff of 420 eV is below the recommended 500 eV.", "neb_end_point": "The last end point has a residual force of 0.112 eV/Å, so the barrier from this end point is underestimated."}, "run_times": ["a stretch of the search, which is many r²SCAN relaxations and elastic bands, in our DFT code, 3 runs (129 atoms): 4,083 to 6,416 s each on 16 vCPUs (AMD EPYC, Intel Xeon).", "r²SCAN single point, at the higher cutoff and on the finer mesh, in our DFT code, 3 runs (129 atoms): 321 to 659 s each on 16 vCPUs (AMD EPYC, Intel Xeon)."]}